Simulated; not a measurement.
{"material": "amorphous C₆₄H₃₆ at 2.627 g/cm³", "family": "covalent amorphous films", "design": {"base": "C", "second": "H", "second_percent": 36, "third": null, "third_percent": 0, "fourth": null, "fourth_percent": 0, "packing": 100}, "nominal_atomic_percent": {"C": 64.0, "H": 36.0}, "method": "One cell of this glass, which learned potentials quenched from the melt and DFT then relaxed. One cell's values scatter about the glass's. Springs hindered gas molecules from forming while it was hot, and where there is Si they also hinder any O from bonding to C or H. The density is an input. So fast a quench leaves far more dangling bonds than a real film has, and the composition may really crystallise or unmix. VASP then calculated the cells in r²SCAN+rVV10 at one k-point, without spin. A cell counts as relaxed if no force is over 0.15 eV/Å. A learned potential proposes how the ions follow a strain or a field, and directions in which it slides are pinned. That can leave one cell's modulus a fifth too high. The moduli are Voigt's averages, an upper bound. Neighbours are counted within 0.4 Å of the sum of their covalent radii but not across four-membered rings, and their means are over the atoms other than hydrogen. The mean bond length averages each kind of bond's median, and leaves out bonds to hydrogen. The formation energy is from the elements' crystals and molecules, whose runs had their own cutoff and k-meshes, with no correction. The electrons' responses are plain r²SCAN's. The spectrum is of independent electrons on a finer mesh, with the empty bands raised by HSE06's shift. The index is at 633 nm, from ε∞ in a finite field, with that spectrum's dispersion. A defect's absorption can pull a cell's index below √ε∞.", "check_against_measurements": {"summary": "Against measurements on deposited films, at their measured densities, this method's mean error, and its root-mean-square error in a change, were: Young's modulus 15% high and 31% (9 cases, and 4 with no value); index 31% high and 76% (10 cases, and 7 with no value); dielectric constant κ 4% low and 23% (13 cases, and 1 with no value). Over amorphous materials of all sorts, they were 1% high and 2% for 50 bond lengths, and 1% high and 13% for 53 coordination numbers. The index did no better than predicting no change. No formation energy or thermal conductivity was compared.", "properties": {"Young's modulus": {"bar": "missed, with an error in a change of 31%, against a bar of 22% and 143% for predicting no change", "least_change_taken_as_resolved": "37%"}, "dielectric constant κ": {"bar": "missed, with an error in a change of 23%, against a bar of 15% and 40% for predicting no change", "least_change_taken_as_resolved": "27%"}, "mean bond length": {"bar": "missed, with an error in a change of 2.7% among films, against a bar of 2% and 22% for predicting no change", "least_change_taken_as_resolved": "4%"}, "mean coordination number": {"bar": "missed, with an error in a change of 13% (15% among films), against a bar of 10% and 69% for predicting no change", "least_change_taken_as_resolved": "17%"}}, "failed": {"refractive index": "an error in a change of 76%, against a bar of 3.5% and 18% for predicting no change"}}, "atoms_in_the_cell": {"C": 86, "H": 48}, "density_g_per_cm3": 2.627, "youngs_modulus_gpa": 460.562, "mean_coordination": 3.767, "mean_bond_length_angstrom": 1.498, "formation_energy_ev_per_atom": 0.331, "pressure_gpa": 29.721, "bulk_modulus_gpa": 292.462, "shear_modulus_gpa": 186.08, "hse06_gap_between_levels_at_gamma_ev": 0.602, "failures": ["It gave no response to a field. Its ε∞ was very uneven or far too large, as a level in the gap can make it, and is left out."], "structure_from_the_learned_potential": {"cubic_cell_side_angstrom": 8.809, "positions_angstrom": {"C": [[5.582, 1.395, 5.504], [0.441, 7.252, 5.295], [4.02, 8.403, 3.481], [0.232, 3.497, 5.231], [7.576, 6.951, 1.616], [5.899, 5.339, 7.878], [6.233, 1.228, 4.11], [6.216, 5.12, 5.493], [3.956, 1.107, 3.297], [1.041, 7.426, 0.366], [8.482, 6.04, 5.677], [5.325, 7.832, 3.154], [0.729, 4.612, 7.366], [3.017, 1.986, 0.247], [2.584, 3.271, 6.423], [1.97, 1.679, 4.586], [6.393, 8.655, 3.702], [7.501, 3.211, 1.893], [2.089, 0.336, 7.972], [8.792, 2.466, 1.732], [7.986, 8.52, 7.864], [5.46, 8.035, 1.658], [2.953, 7.768, 2.644], [4.344, 7.379, 7.777], [6.589, 7.786, 1.002], [1.722, 2.654, 8.701], [5.28, 1.834, 3.112], [2.087, 8.275, 0.348], [3.929, 4.328, 0.26], [4.728, 4.336, 2.518], [1.953, 5.706, 4.153], [5.752, 4.871, 1.546], [5.781, 0.472, 7.875], [3.342, 1.093, 7.912], [1.166, 3.272, 1.186], [7.606, 2.086, 7.934], [3.185, 6.242, 2.366], [4.18, 5.555, 3.27], [1.437, 2.566, 5.65], [5.327, 6.035, 5.123], [7.695, 8.266, 3.651], [0.159, 7.409, 8.03], [8.024, 7.13, 2.855], [7.707, 1.779, 4.128], [3.617, 2.14, 6.798], [5.35, 6.402, 3.696], [7.632, 0.226, 6.404], [5.21, 3.288, 3.453], [1.998, 5.345, 2.649], [4.39, 8.79, 0.943], [8.607, 0.561, 4.126], [6.632, 8.081, 8.389], [6.194, 1.874, 8.299], [8.426, 8.436, 5.259], [6.233, 4.62, 6.794], [2.305, 3.844, 2.146], [7.882, 5.624, 1.033], [3.488, 7.075, 6.547], [7.167, 4.644, 1.883], [3.685, 3.853, 1.61], [7.843, 2.597, 5.388], [3.522, 4.38, 5.686], [1.036, 1.419, 8.036], [4.143, 1.593, 5.586], [5.451, 2.855, 0.065], [0.353, 4.767, 5.974], [4.088, 2.847, 0.587], [0.17, 3.775, 3.792], [5.438, 4.434, 0.158], [3.333, 1.555, 4.514], [3.057, 8.347, 1.312], [4.435, 0.058, 8.236], [1.454, 7.072, 4.41], [3.307, 5.326, 4.542], [8.476, 1.023, 8.577], [1.225, 0.737, 3.686], [8.469, 1.083, 1.241], [3.966, 5.926, 5.73], [8.057, 1.711, 6.529], [0.735, 1.612, 6.597], [1.946, 3.792, 7.693], [1.68, 8.079, 3.364], [2.829, 4.836, 8.321], [6.104, 0.309, 6.383], [8.214, 2.745, 3.086], [5.8, 6.859, 7.701]], "H": [[8.66, 4.262, 7.91], [5.665, 1.632, 2.133], [3.816, 8.187, 4.511], [2.463, 6.905, 6.846], [4.544, 3.334, 4.285], [7.926, 3.071, 8.228], [1.27, 1.207, 2.711], [2.699, 1.395, 1.1], [0.123, 5.449, 0.976], [5.665, 8.217, 5.981], [1.336, 5.128, 5.023], [1.942, 8.567, 7.084], [6.986, 3.215, 5.418], [2.407, 3.181, 3.01], [6.266, 5.979, 3.347], [3.52, 6.179, 1.343], [4.467, 3.891, 5.637], [2.224, 5.472, 0.154], [6.707, 2.586, 1.588], [7.286, 4.972, 2.901], [3.895, 6.855, 8.609], [7.512, 5.508, 0.028], [6.178, 3.575, 3.812], [3.297, 1.365, 2.488], [6.127, 6.928, 6.679], [5.911, 2.332, 5.928], [1.012, 6.713, 1.138], [1.075, 5.629, 2.193], [3.149, 5.461, 7.533], [7.881, 5.969, 4.792], [0.323, 0.321, 1.605], [7.486, 0.829, 1.627], [8.381, 6.522, 8.0], [0.911, 5.582, 7.77], [8.662, 6.366, 3.243], [4.578, 1.006, 1.223], [4.419, 2.731, 7.21], [0.93, 7.855, 2.604], [6.415, 3.585, 6.962], [0.991, 0.652, 6.168], [8.637, 4.779, 3.624], [1.167, 3.738, 3.483], [5.565, 5.935, 1.478], [7.791, 6.301, 6.453], [6.876, 4.739, 4.747], [3.455, 7.979, 5.943], [0.775, 7.371, 7.134], [0.695, 4.164, 0.836]]}}, "structure_relaxed_by_dft": {"cubic_cell_side_angstrom": 8.809, "positions_angstrom": {"C": [[5.586, 1.392, 5.504], [0.48, 7.256, 5.307], [4.028, 8.404, 3.484], [0.222, 3.509, 5.237], [7.606, 6.968, 1.62], [5.914, 5.321, 7.879], [6.241, 1.223, 4.113], [6.232, 5.122, 5.498], [3.966, 1.111, 3.294], [1.038, 7.424, 0.358], [8.513, 6.036, 5.678], [5.331, 7.826, 3.166], [0.679, 4.596, 7.429], [3.01, 1.979, 0.246], [2.574, 3.28, 6.433], [1.969, 1.729, 4.562], [6.402, 8.641, 3.718], [7.508, 3.221, 1.878], [2.085, 0.33, 7.964], [8.789, 2.465, 1.733], [7.98, 8.518, 7.86], [5.471, 8.045, 1.67], [2.97, 7.764, 2.642], [4.348, 7.365, 7.782], [6.602, 7.797, 1.016], [1.713, 2.645, 8.7], [5.292, 1.839, 3.116], [2.089, 8.266, 0.348], [3.925, 4.324, 0.261], [4.742, 4.331, 2.523], [1.945, 5.689, 4.132], [5.761, 4.875, 1.548], [5.781, 0.453, 7.876], [3.339, 1.089, 7.908], [1.172, 3.26, 1.195], [7.597, 2.079, 7.919], [3.205, 6.245, 2.361], [4.196, 5.551, 3.275], [1.443, 2.568, 5.648], [5.339, 6.039, 5.143], [7.712, 8.234, 3.688], [0.151, 7.41, 8.02], [8.047, 7.12, 2.868], [7.714, 1.766, 4.122], [3.61, 2.155, 6.802], [5.36, 6.394, 3.701], [7.619, 0.215, 6.399], [5.248, 3.295, 3.463], [2.021, 5.346, 2.626], [4.393, 8.793, 0.946], [8.622, 0.556, 4.124], [6.632, 8.075, 8.393], [6.19, 1.856, 8.299], [8.408, 8.424, 5.247], [6.232, 4.598, 6.793], [2.311, 3.825, 2.162], [7.882, 5.643, 1.022], [3.486, 7.076, 6.556], [7.181, 4.651, 1.87], [3.697, 3.84, 1.621], [7.847, 2.581, 5.374], [3.516, 4.384, 5.704], [1.028, 1.413, 8.033], [4.137, 1.6, 5.58], [5.457, 2.839, 0.075], [0.232, 4.708, 6.06], [4.08, 2.852, 0.578], [0.1, 3.81, 3.798], [5.446, 4.434, 0.172], [3.342, 1.572, 4.51], [3.055, 8.352, 1.317], [4.432, 0.045, 8.244], [1.457, 7.082, 4.385], [3.318, 5.338, 4.543], [8.466, 1.022, 8.572], [1.236, 0.734, 3.67], [8.454, 1.085, 1.241], [3.963, 5.93, 5.729], [8.047, 1.702, 6.518], [0.73, 1.598, 6.586], [1.922, 3.788, 7.709], [1.683, 8.08, 3.342], [2.798, 4.835, 8.34], [6.091, 0.295, 6.377], [8.212, 2.739, 3.084], [5.817, 6.854, 7.707]], "H": [[8.667, 4.303, 8.081], [5.682, 1.641, 2.134], [3.817, 8.185, 4.518], [2.464, 6.895, 6.866], [4.636, 3.345, 4.333], [7.913, 3.066, 8.215], [1.273, 1.201, 2.693], [2.701, 1.385, 1.1], [0.117, 5.464, 0.917], [5.637, 8.209, 5.963], [1.327, 5.08, 4.767], [1.925, 8.543, 7.087], [6.993, 3.211, 5.386], [2.382, 3.183, 3.058], [6.285, 5.987, 3.356], [3.568, 6.186, 1.344], [4.468, 3.901, 5.696], [2.205, 5.45, 0.199], [6.699, 2.624, 1.553], [7.301, 4.99, 2.884], [3.898, 6.832, 8.61], [7.476, 5.547, 0.03], [6.237, 3.581, 3.766], [3.303, 1.356, 2.483], [6.142, 6.913, 6.684], [5.924, 2.319, 5.937], [1.062, 6.651, 1.072], [1.095, 5.635, 2.172], [3.1, 5.464, 7.545], [7.94, 5.968, 4.771], [0.299, 0.313, 1.61], [7.464, 0.853, 1.626], [8.387, 6.517, 7.987], [0.922, 5.584, 7.756], [8.706, 6.372, 3.255], [4.565, 1.005, 1.248], [4.424, 2.727, 7.22], [0.955, 7.859, 2.553], [6.356, 3.552, 6.959], [0.975, 0.646, 6.152], [8.433, 4.769, 3.708], [1.05, 3.929, 3.386], [5.586, 5.94, 1.492], [7.79, 6.348, 6.417], [6.915, 4.76, 4.768], [3.434, 7.988, 5.959], [0.766, 7.389, 7.108], [0.708, 4.163, 0.86]]}}, "run_times": ["melt and quenches on learned NEPs in LAMMPS, and an anneal on PET-MAD-S 1.6, 6 runs (133 to 134 atoms): 6,106 to 14,783 s each on 4 vCPUs (AMD EPYC, Intel Xeon).", "r²SCAN+rVV10 relaxation in VASP, 6 runs (133 to 134 atoms): 438 to 1,426 s each on 16 vCPUs (AMD EPYC).", "r²SCAN response to a field in VASP, with no result: 3,350 s on 16 vCPUs (AMD EPYC).", "r²SCAN+rVV10 elastic constants in VASP, 6 runs (133 to 134 atoms): 497 to 913 s each on 16 vCPUs (AMD EPYC, Intel Xeon).", "HSE06 levels in VASP, 4 runs (133 to 134 atoms): 68 to 508 s each on 16 vCPUs (AMD EPYC, Intel Xeon).", "r²SCAN optical spectrum in VASP, 4 runs (133 to 134 atoms): 348 to 500 s each on 16 vCPUs (AMD EPYC).", "r²SCAN response to a field in VASP, 3 runs (133 to 134 atoms): 622 to 1,525 s each on 16 vCPUs (AMD EPYC).", "r²SCAN+rVV10 force constants in VASP, 3 runs (133 to 134 atoms): 327 to 660 s each on 16 vCPUs (AMD EPYC, Intel Xeon)."]}